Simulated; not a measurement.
{"formula": "HgO", "space_group": "P3_221", "property": "core-level binding energy in X-ray photoemission", "of": {"line": "O 1s"}, "method": {"name": "HSE06 without the valence electrons' spin–orbit coupling, with a core electron taken out of one atom in a supercell of 54 atoms, and the valence electrons relaxed (ΔSCF)", "program": "dft", "known_error": "In our tests without moments, this calculation in HSE06 missed 25 measured lines of B to Ti by 0.45 eV on average, mostly on the low side."}, "notes": ["The hole leaves the supercell charged. The DFT code adds 0.38 eV for its periodic images, with the electrons' permittivity of 5.3 to 6.5 that it gives in r²SCAN.", "Counted from the valence band's top, an energy tells as much of that top as of the atom's charge, and a spectrum that is counted from the Fermi level would lie higher.", "The energies are the calculation's own, with no measured line to set their scale. In the supercell, the DFT code's search for a lower state of the electrons was off. Satellites, vibrations and surfaces are left out.", "The remaining notes are on the crystal's structure and ground state.", "The gap in r²SCAN+rVV10 is typically 20 to 30% too narrow, by our tests."], "values": {"binding_energy_from_the_valence_band_top_eV": 526.98, "counted_from": "the valence band's top"}, "structure": {"cell": {"a": 3.567, "c": 8.733}, "sites": [["Hg", "3a", 0.2426, 0, "2/3"], ["O", "3b", 0.5371, 0, "1/6"]], "relaxed_in": "r²SCAN+rVV10", "starting_structure": "a calculated one from the Materials Project"}, "ground_state": {"method": "r²SCAN+rVV10", "program": "dft", "energy_above_hull_meV_per_atom": 0, "magnetic_order": "none"}, "notes_on_the_results": {"notes": ["The same calculation in plain r²SCAN gives 528.33 eV. Part of that difference is the core's own, and alike in all of the element's crystals.", "The energies include +0.09 eV, by which a finer search of the k-points moves their zero in the ground state's own functional."]}, "run_times": {"this_property": ["HSE06 single point (6 atoms, 72 k-points): 13 s on 16 vCPUs (AMD EPYC).", "r²SCAN DFPT permittivity and Born charges with their ground state (6 atoms, 243 k-points, 243-point k-mesh for the density and further k-points of its own for the field's response): 13 s on 16 vCPUs (AMD EPYC).", "pydefect, image-charge correction: 2 s on 4 vCPUs (AMD EPYC).", "HSE06 ΔSCF core-level binding energy from a ground state and a spin-polarised core-hole run (54 atoms, 2×2×2 k-mesh): 22 min on 32 vCPUs (AMD EPYC).", "r²SCAN+rVV10 single point (6 atoms, 72 k-points): 4 s on 4 vCPUs (AMD EPYC).", "r²SCAN single point (6 atoms, 72 k-points): 4 s on 4 vCPUs (AMD EPYC).", "r²SCAN ΔSCF core-level binding energy from a ground state and a spin-polarised core-hole run (54 atoms, 2×2×2 k-mesh): 68 s on 16 vCPUs (AMD EPYC).", "Together these used 12 vCPU-hours."]}}